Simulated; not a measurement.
{"formula": "InSn4", "space_group": "Immm", "property": "orbital make-up of the electronic states", "method": {"name": "r²SCAN, with Löwdin's projections of the states", "program": "our DFT code", "known_error": "In our tests on 61 crystals, our DFT code and VASP agreed within 0.05 eV on a centre and 1 point on a share nine times in ten, but another choice of orbitals often changes a share by 10 to 60% of itself, and typically moves a centre by 0.1 eV, or by 0.3 for an early metal's d and 0.7 for a metal's p."}, "notes": ["Our DFT code projects the states on free atoms' orbitals, made orthogonal by Löwdin's method, and our own script averages over energy, so counts and shares are approximate.", "A shell's centre is the mean energy of the middle 80% of its filled states, over all its element's atoms, and its marks are the means around their 10% and 90% points. Its count includes its share of the bonds, so a formally empty shell has one too.", "Energies are from the Fermi level, and states are counted down to −17 eV. A shell may have gaps between its marks, so its centre is a mean and needn't be a level. Weight in a distant band can pull a mark far out, and the centre too.", "Densities of states are of both spins, and are converged to about 5%, except beside narrow peaks and in dips. Those at the Fermi level are averaged over about 0.1 eV, so beside a steep edge they take in its tail.", "The rest of the states lies in shells that aren't named, such as most elements' outer s, or in no orbital, as between the atoms.", "These states are calculated without spin–orbit coupling, which would split In 5p and Sn 5p.", "The remaining notes are on the crystal's structure and ground state.", "r²SCAN puts grey tin, the reference for Sn, about 0.1 eV per atom too far below white tin, the metal (against the real difference in Mehl et al., arXiv:2010.07168). So a metal's formation energy can be about 0.1 eV too high for each Sn atom, as our fit to measured intermetallics also finds, with a wide scatter. That changes its energy above the hull only where elemental Sn is a competing phase."], "structure": {"cell": {"a": 3.26, "b": 5.099, "c": 16.404}, "sites": [["In", "2a", 0, 0, 0], ["Sn", "4i", 0, 0, 0.1971], ["Sn", "4i", 0, 0, 0.3952]], "relaxed_in": "r²SCAN", "starting_structure": "a calculated one from the Alexandria database"}, "values": {"filled_shells": {"In 5s": {"electrons_per_atom": 1.4, "centre_eV": -4.45, "lower_mark_eV": -8.3, "upper_mark_eV": -1.0}, "In 5p": {"electrons_per_atom": 1.7, "centre_eV": -4.06, "lower_mark_eV": -9.2, "upper_mark_eV": -0.6}, "Sn 5s": {"electrons_per_atom": 1.7, "centre_eV": -6.49, "lower_mark_eV": -9.9, "upper_mark_eV": -1.8}, "Sn 5p": {"electrons_per_atom": 2.2, "centre_eV": -3.33, "lower_mark_eV": -8.4, "upper_mark_eV": -0.6}}, "states_at_the_fermi_level_per_eV_per_atom": 0.44, "mean_states_per_eV_per_atom_in_ranges_from_the_fermi_level": {"−1.5 to 0 eV": 0.48, "−0.3 to 0 eV": 0.47, "0 to 0.3 eV": 0.48, "0 to 1.5 eV": 0.54}, "shares_at_the_fermi_level_percent": {"Sn 5p": 66, "Sn 5s": 14, "In 5p": 12, "In 5s": 5, "the rest": 3}, "states_at_the_fermi_level_per_eV_per_atom_of_its_element": {"In 5s": 0.12, "In 5p": 0.25, "Sn 5s": 0.075, "Sn 5p": 0.36}}, "ground_state": {"method": "r²SCAN", "program": "our DFT code", "energy_above_hull_meV_per_atom": 193, "magnetic_order": "none"}, "notes_on_the_results": {"notes": ["Within 1.5 eV of the Fermi level the density of states, per eV and atom and averaged over about 0.1 eV, is highest (0.60) at the upper end of that range. Within 1.5 eV of the Fermi level it is lowest (0.43) at −1.45 eV.", "The remaining notes are on the crystal's structure and ground state.", "Another structure of this formula, one from the Materials Project in space group Cmmm, lies 87 meV per atom below the crystal."]}, "run_times": {"this_property": ["Our DFT code, r²SCAN single point with density of states (5 atoms, 11×11×11 k-mesh, 21×21×21 k-mesh for the density of states): 37 s on 16 vCPUs (AMD EPYC)."]}}